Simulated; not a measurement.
{"formula": "CaAl2Te4", "space_group": "P4/nbm", "property": "point defect", "of": {"defect": "Al on Ca's site"}, "method": {"name": "HSE06 supercell at one k-point, with the atoms held where r²SCAN+rVV10 left them after a search in PBEsol, and corrected for its size", "program": "VASP 6.6.1, with our DFT code for the band gap and the permittivities, and pydefect 0.10.1 for the correction"}, "notes": ["Charges from +1 to −1 were calculated, in a supercell of 56 atoms whose images lie 13.2 Å apart. There, at one mean-value k-point, away from Γ, VASP relaxed 13 defect structures with PBEsol, and then, with r²SCAN+rVV10, the best at each charge that the defect held. A relaxation stops, often at its first step in the second functional, once it is predicted to gain under 4 meV more in the first or 8 meV in the second, and that gain is counted. One that runs out of steps may have up to 50 meV left. The size correction (after Kumagai and Oba) uses a static permittivity of 12.2 to 12.9 by axis.", "Only the nearest neighbours are listed, so longer bonds may be left out.", "The remaining notes are on the crystal's structure and ground state.", "The gap in r²SCAN+rVV10 is typically 20 to 30% too narrow, by our tests.", "With spin–orbit coupling a gap in r²SCAN+rVV10 is usually too narrow, so it needn't be nearer the real one than the gap without."], "values": {"host_band_gap_eV": 1.98, "stable_charges": [1, -1], "further_charges_may_be_stable": true, "transition_levels": [{"charges": "+1/-1", "above_valence_band_eV": 0.84, "below_conduction_band_eV": 1.14}]}, "structure": {"origin_choice": 2, "cell": {"a": 8.08, "c": 6.703}, "sites": [["Ca", "2a", 0.25, 0.25, 0], ["Al", "2c", 0.75, 0.25, 0], ["Al", "2d", 0.75, 0.25, 0.5], ["Te", "8m", 0.0725, 0.9275, 0.2474]], "relaxed_in": "r²SCAN+rVV10", "starting_structure": "a calculated one, made by putting other elements into a structure from the Materials Project or the Crystallography Open Database and relaxing it with the learned potential PET-OMat"}, "ground_state": {"method": "r²SCAN+rVV10", "program": "our DFT code", "energy_above_hull_meV_per_atom": 7, "magnetic_order": "none"}, "notes_on_the_results": {"notes": ["VASP then ran HSE06 on three of the defect's structures and on the perfect cell, with the atoms held. Those are the states that were stable in r²SCAN or might become so, and the hybrid hasn't tested any other charge. The valence-band top is the perfect cell's highest level, moved by r²SCAN's step from its k-point to the true top, and the gap of 2.0 eV is HSE06's by our DFT code. These values leave out spin–orbit coupling, which narrows the ground state's gap by 0.12 eV.", "As the Fermi level rises through the gap, the defect's charge goes from +1 to −1. (+1/−1) lies 0.84 eV above the valence-band top and 1.14 eV below the conduction-band bottom. It takes more than one electron at once, but there the charge 0 lies 0.01 eV higher, so near that a negative U isn't shown.", "Counting from the valence-band top, the study from r²SCAN+rVV10's energies, in the same gap, has (+1/0) at 0.79 eV; (0/−1) at 1.00 eV.", "At a charge of +1, it has 4 Te at 2.79 Å, where Ca had 8 Te at 3.41 Å and 4 Al at 4.04 Å (of which 4 Al are now 4.34 Å away and 4 Te are now 4.52 Å away), and lies 1.6 Å off the site. At a charge of −1, it has 8 Te at 3.39 to 3.42 Å and 4 Al at 4.01 Å, where Ca had 8 Te at 3.41 Å and 4 Al at 4.04 Å."], "on_the_method": {"known_error": "This sort of defect wasn't checked systematically, but donors' levels deeper than 0.1 eV were 0.3 eV from measured ones on average, and anion vacancies' 0.5 eV."}}, "run_times": {"this_property": ["Our DFT code, r²SCAN single point, 2 runs (14 atoms): 10 s (24 k-points) and 15 s (96 k-points) on 4 vCPUs (AMD EPYC).", "Our DFT code, r²SCAN single point with band energies (14 atoms, 24 k-points, bands at 53 k-points): 12 s on 16 vCPUs (AMD EPYC).", "Our DFT code, r²SCAN single point with band energies (14 atoms, 24 k-points, bands at 28 k-points): 20 s on 4 vCPUs (AMD EPYC).", "Our DFT code, HSE06 single point with band energies (14 atoms, 36 k-points, bands at 1 k-point): 53 s on 16 vCPUs (AMD EPYC).", "Our DFT code, r²SCAN single point with band energies (14 atoms, 54 k-points, bands at 4 k-points): 14 s on 4 vCPUs (Intel Xeon).", "Our DFT code, r²SCAN DFPT Γ-point phonons, permittivity and Born charges with their ground state (14 atoms, 36 k-points, further k-points of its own for the field's response): 1.8 min on 16 vCPUs (Intel Xeon).", "pydefect, finite-size charge corrections, 13 runs: 2 to 4 s each on 4 vCPUs, summing to 41 s.", "Its runs, timed or not, include those on the perfect crystal, and the semilocal search for the defect's structures."]}}